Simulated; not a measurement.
{"material": "amorphous Ba₀.₆Al₀.₄O₁.₂ on 4H-SiC", "family": "amorphous insulators on GaN and silicon carbide", "design": {"channel": "4H-SiC", "host": "Ba", "guest": "Al", "share": 0.4, "nitrogen": 0}, "what": "one periodic stack of amorphous Ba₀.₆Al₀.₄O₁.₂ and 4H-SiC(0001), with two interfaces", "formula": "Al18Ba27C120H24O66Si120", "method": "Quenched from the melt with the learned potential PET-MAD, and partly relaxed in r²SCAN with the channel's inner planes held. The barriers use this stack's line-up, HSE06 edges for the channel, and dielectric-dependent PBE0 edges for the vibrating glass. The channel is two mirrored halves, whose backs are capped with hydrogen and face each other across a gap.", "check_against_measurements": {"summary": "Barriers for holes were compared with 18 photoemission values from three groups, mostly of simple oxides on GaN. A change of insulator within one group's values was 0.63 eV off, against 1.03 eV for predicting no change, but among the metal oxides alone it was hardly better than predicting no change. Barriers for electrons failed the same check (1.6 eV off, no better than no change), and oxynitrides, the interface's own dipole and the other properties are unchecked.", "properties": {"barrier for holes": {"bar": "missed, with an error in a change of 0.63 eV, where 0.5 was allowed and predicting no change gives 1.03", "least_change_taken_as_resolved": "0.65 eV"}}, "failed": {"barrier for electrons": "an error in a change of 1.63 eV, against a bar of 0.50 and 1.60 for predicting no change"}}, "known_limit": "Against 12 measured cases on GaN and SiC, ten of this method's conduction edges were within about 0.8 eV, as often high as low. MgO's was about 3 eV too low, and that of an oxide of Al and Ti 1.5 eV too high. So a change in the barrier for electrons between insulators was no better than predicting none.", "caveats": ["By our own rule, a cell is partly crystallised if its cations' strongest Bragg peak is over half a perfect crystal's. Glassy ones have 0.15 to 0.4 of it, and some lie between.", "The hybrid's gaps of these glasses can miss those of real films by about 2 eV either way. Silica's is 9.9 eV against a measured 8.9 (Afanas'ev and Stesmans, 2000), and MgO's barriers on GaN are 2.3 eV for holes and 0.1 for electrons, against a measured 1.2 and 2.8 (Supardan and colleagues, 2019)."], "quench_ps": 13.8, "partly_crystallised": false, "strongest_bragg_peak_of_the_cations": 0.244, "barriers_ev": {"electrons": 0.253, "holes": 1.967}, "r2scan_gap_at_one_k_point_ev": 1.38, "largest_force_left_ev_angstrom": 0.236, "structure_from_learned_potential": {"lattice_angstrom": [[9.228, 5.328, 0.0], [-9.228, 5.328, 0.0], [0.0, 0.0, 51.023]], "sites_fractional": [["Si", 0.0032, 0.4996, 0.5387], ["Si", 0.1653, 0.8344, 0.5388], ["Si", 0.0021, 0.0121, 0.5388], ["Si", 0.1718, 0.3341, 0.5286], ["Si", 0.3319, 0.6648, 0.5396], ["Si", 0.3423, 0.1673, 0.5383], ["Si", 0.4971, 0.4948, 0.5386], ["Si", 0.6649, 0.8308, 0.5401], ["Si", 0.5, 0.9974, 0.5374], ["Si", 0.6719, 0.3403, 0.5357], ["Si", 0.8339, 0.6682, 0.5406], ["Si", 0.8323, 0.1648, 0.5295], ["C", 0.1668, 0.6665, 0.5258], ["C", 0.3348, 0.9993, 0.525], ["C", 0.1739, 0.1676, 0.5249], ["C", 0.3351, 0.5027, 0.5242], ["C", 0.5001, 0.8315, 0.526], ["C", 0.502, 0.3332, 0.5242], ["C", 0.6656, 0.6652, 0.5266], ["C", 0.8314, 0.9979, 0.5248], ["C", 0.667, 0.1679, 0.5242], ["C", 0.8394, 0.5046, 0.5253], ["C", 0.9987, 0.8393, 0.5267], ["C", 0.0015, 0.3319, 0.5241], ["Si", 0.1667, 0.6675, 0.4887], ["Si", 0.3333, 0.9993, 0.4882], ["Si", 0.1686, 0.1655, 0.4872], ["Si", 0.3348, 0.5018, 0.4871], ["Si", 0.4992, 0.8324, 0.4886], ["Si", 0.5005, 0.3337, 0.4878], ["Si", 0.6667, 0.6662, 0.4891], ["Si", 0.8322, 0.9977, 0.4873], ["Si", 0.6656, 0.1663, 0.4869], ["Si", 0.8348, 0.5026, 0.4883], ["Si", 0.9991, 0.8339, 0.4891], ["Si", 0.0001, 0.3341, 0.4862], ["C", 0.1667, 0.5, 0.4755], ["C", 0.3333, 0.8333, 0.4755], ["C", 0.1667, 1.0, 0.4755], ["C", 0.3333, 0.3333, 0.4755], ["C", 0.5, 0.6667, 0.4755], ["C", 0.5, 0.1667, 0.4755], ["C", 0.6667, 0.5, 0.4755], ["C", 0.8333, 0.8333, 0.4755], ["C", 0.6667, 1.0, 0.4755], ["C", 0.8333, 0.3333, 0.4755], ["C", 0.0, 0.6667, 0.4755], ["C", 0.0, 0.1667, 0.4755], ["Si", 0.1667, 0.5, 0.4384], ["Si", 0.3333, 0.8333, 0.4384], ["Si", 0.1667, 1.0, 0.4384], ["Si", 0.3333, 0.3333, 0.4384], ["Si", 0.5, 0.6667, 0.4384], ["Si", 0.5, 0.1667, 0.4384], ["Si", 0.6667, 0.5, 0.4384], ["Si", 0.8333, 0.8333, 0.4384], ["Si", 0.6667, 1.0, 0.4384], ["Si", 0.8333, 0.3333, 0.4384], ["Si", 0.0, 0.6667, 0.4384], ["Si", 0.0, 0.1667, 0.4384], ["C", 0.1667, 0.6667, 0.426], ["C", 0.3333, 0.0, 0.426], ["C", 0.1667, 0.1667, 0.426], ["C", 0.3333, 0.5, 0.426], ["C", 0.5, 0.8333, 0.426], ["C", 0.5, 0.3333, 0.426], ["C", 0.6667, 0.6667, 0.426], ["C", 0.8333, 0.0, 0.426], ["C", 0.6667, 0.1667, 0.426], ["C", 0.8333, 0.5, 0.426], ["C", 0.0, 0.8333, 0.426], ["C", 0.0, 0.3333, 0.426], ["Si", 0.1667, 0.6667, 0.389], ["Si", 0.3333, 0.0, 0.389], ["Si", 0.1667, 0.1667, 0.389], ["Si", 0.3333, 0.5, 0.389], ["Si", 0.5, 0.8333, 0.389], ["Si", 0.5, 0.3333, 0.389], ["Si", 0.6667, 0.6667, 0.389], ["Si", 0.8333, 0.0, 0.389], ["Si", 0.6667, 0.1667, 0.389], ["Si", 0.8333, 0.5, 0.389], ["Si", 0.0, 0.8333, 0.389], ["Si", 0.0, 0.3333, 0.389], ["C", 1.0, 0.5, 0.3768], ["C", 0.1667, 0.8333, 0.3768], ["C", 0.0, 0.0, 0.3768], ["C", 0.1667, 0.3333, 0.3768], ["C", 0.3333, 0.6667, 0.3768], ["C", 0.3333, 0.1667, 0.3768], ["C", 0.5, 0.5, 0.3768], ["C", 0.6667, 0.8333, 0.3768], ["C", 0.5, 1.0, 0.3768], ["C", 0.6667, 0.3333, 0.3768], ["C", 0.8333, 0.6667, 0.3768], ["C", 0.8333, 0.1667, 0.3768], ["Si", 1.0, 0.5, 0.3397], ["Si", 0.1667, 0.8333, 0.3397], ["Si", 0.0, 0.0, 0.3397], ["Si", 0.1667, 0.3333, 0.3397], ["Si", 0.3333, 0.6667, 0.3397], ["Si", 0.3333, 0.1667, 0.3397], ["Si", 0.5, 0.5, 0.3397], ["Si", 0.6667, 0.8333, 0.3397], ["Si", 0.5, 1.0, 0.3397], ["Si", 0.6667, 0.3333, 0.3397], ["Si", 0.8333, 0.6667, 0.3397], ["Si", 0.8333, 0.1667, 0.3397], ["C", 0.1667, 0.6667, 0.3273], ["C", 0.3333, 0.0, 0.3273], ["C", 0.1667, 0.1667, 0.3273], ["C", 0.3333, 0.5, 0.3273], ["C", 0.5, 0.8333, 0.3273], ["C", 0.5, 0.3333, 0.3273], ["C", 0.6667, 0.6667, 0.3273], ["C", 0.8333, 0.0, 0.3273], ["C", 0.6667, 0.1667, 0.3273], ["C", 0.8333, 0.5, 0.3273], ["C", 0.0, 0.8333, 0.3273], ["C", 0.0, 0.3333, 0.3273], ["H", 0.1667, 0.6667, 0.3064], ["H", 0.3333, 0.0, 0.3064], ["H", 0.1667, 0.1667, 0.3064], ["H", 0.3333, 0.5, 0.3064], ["H", 0.5, 0.8333, 0.3064], ["H", 0.5, 0.3333, 0.3064], ["H", 0.6667, 0.6667, 0.3064], ["H", 0.8333, 0.0, 0.3064], ["H", 0.6667, 0.1667, 0.3064], ["H", 0.8333, 0.5, 0.3064], ["H", 0.0, 0.8333, 0.3064], ["H", 0.0, 0.3333, 0.3064], ["Si", 0.0012, 0.5038, 0.0007], ["Si", 0.1643, 0.8375, 0.0011], ["Si", 0.9959, 0.0034, 0.9997], ["Si", 0.1682, 0.3373, 0.9994], ["Si", 0.3329, 0.6721, 0.9998], ["Si", 0.3334, 0.1721, 0.9987], ["Si", 0.5012, 0.5058, 0.9989], ["Si", 0.6702, 0.8391, 0.9996], ["Si", 0.5, 0.0035, 0.0007], ["Si", 0.668, 0.3377, 0.9998], ["Si", 0.8339, 0.6697, 0.9992], ["Si", 0.8355, 0.1713, 0.9993], ["C", 0.1671, 0.6709, 0.0127], ["C", 0.333, 0.0056, 0.0123], ["C", 0.1664, 0.1692, 0.0116], ["C", 0.3341, 0.5049, 0.0117], ["C", 0.5011, 0.8361, 0.0122], ["C", 0.4999, 0.3372, 0.0115], ["C", 0.6674, 0.6701, 0.0114], ["C", 0.8329, 0.0048, 0.0129], ["C", 0.6679, 0.1704, 0.0117], ["C", 0.8339, 0.5035, 0.0128], ["C", 0.9979, 0.837, 0.0121], ["C", 0.0019, 0.3366, 0.0119], ["Si", 0.1668, 0.6672, 0.0495], ["Si", 0.3333, 0.0015, 0.0493], ["Si", 0.1667, 0.167, 0.0489], ["Si", 0.3335, 0.501, 0.049], ["Si", 0.5003, 0.8336, 0.0492], ["Si", 0.4998, 0.3339, 0.0489], ["Si", 0.6667, 0.667, 0.0489], ["Si", 0.8332, 0.0009, 0.0494], ["Si", 0.6671, 0.1673, 0.0491], ["Si", 0.8333, 0.5007, 0.0494], ["Si", 0.9993, 0.8338, 0.0492], ["Si", 0.0003, 0.3335, 0.0492], ["C", 0.1667, 0.5, 0.0616], ["C", 0.3333, 0.8333, 0.0616], ["C", 0.1667, 1.0, 0.0616], ["C", 0.3333, 0.3333, 0.0616], ["C", 0.5, 0.6667, 0.0616], ["C", 0.5, 0.1667, 0.0616], ["C", 0.6667, 0.5, 0.0616], ["C", 0.8333, 0.8333, 0.0616], ["C", 0.6667, 1.0, 0.0616], ["C", 0.8333, 0.3333, 0.0616], ["C", 0.0, 0.6667, 0.0616], ["C", 0.0, 0.1667, 0.0616], ["Si", 0.1667, 0.5, 0.0987], ["Si", 0.3333, 0.8333, 0.0987], ["Si", 0.1667, 1.0, 0.0987], ["Si", 0.3333, 0.3333, 0.0987], ["Si", 0.5, 0.6667, 0.0987], ["Si", 0.5, 0.1667, 0.0987], ["Si", 0.6667, 0.5, 0.0987], ["Si", 0.8333, 0.8333, 0.0987], ["Si", 0.6667, 1.0, 0.0987], ["Si", 0.8333, 0.3333, 0.0987], ["Si", 0.0, 0.6667, 0.0987], ["Si", 0.0, 0.1667, 0.0987], ["C", 0.1667, 0.6667, 0.1111], ["C", 0.3333, 0.0, 0.1111], ["C", 0.1667, 0.1667, 0.1111], ["C", 0.3333, 0.5, 0.1111], ["C", 0.5, 0.8333, 0.1111], ["C", 0.5, 0.3333, 0.1111], ["C", 0.6667, 0.6667, 0.1111], ["C", 0.8333, 0.0, 0.1111], ["C", 0.6667, 0.1667, 0.1111], ["C", 0.8333, 0.5, 0.1111], ["C", 0.0, 0.8333, 0.1111], ["C", 0.0, 0.3333, 0.1111], ["Si", 0.1667, 0.6667, 0.1481], ["Si", 0.3333, 0.0, 0.1481], ["Si", 0.1667, 0.1667, 0.1481], ["Si", 0.3333, 0.5, 0.1481], ["Si", 0.5, 0.8333, 0.1481], ["Si", 0.5, 0.3333, 0.1481], ["Si", 0.6667, 0.6667, 0.1481], ["Si", 0.8333, 0.0, 0.1481], ["Si", 0.6667, 0.1667, 0.1481], ["Si", 0.8333, 0.5, 0.1481], ["Si", 0.0, 0.8333, 0.1481], ["Si", 0.0, 0.3333, 0.1481], ["C", 1.0, 0.5, 0.1603], ["C", 0.1667, 0.8333, 0.1603], ["C", 0.0, 0.0, 0.1603], ["C", 0.1667, 0.3333, 0.1603], ["C", 0.3333, 0.6667, 0.1603], ["C", 0.3333, 0.1667, 0.1603], ["C", 0.5, 0.5, 0.1603], ["C", 0.6667, 0.8333, 0.1603], ["C", 0.5, 1.0, 0.1603], ["C", 0.6667, 0.3333, 0.1603], ["C", 0.8333, 0.6667, 0.1603], ["C", 0.8333, 0.1667, 0.1603], ["Si", 1.0, 0.5, 0.1974], ["Si", 0.1667, 0.8333, 0.1974], ["Si", 0.0, 0.0, 0.1974], ["Si", 0.1667, 0.3333, 0.1974], ["Si", 0.3333, 0.6667, 0.1974], ["Si", 0.3333, 0.1667, 0.1974], ["Si", 0.5, 0.5, 0.1974], ["Si", 0.6667, 0.8333, 0.1974], ["Si", 0.5, 1.0, 0.1974], ["Si", 0.6667, 0.3333, 0.1974], ["Si", 0.8333, 0.6667, 0.1974], ["Si", 0.8333, 0.1667, 0.1974], ["C", 0.1667, 0.6667, 0.2098], ["C", 0.3333, 0.0, 0.2098], ["C", 0.1667, 0.1667, 0.2098], ["C", 0.3333, 0.5, 0.2098], ["C", 0.5, 0.8333, 0.2098], ["C", 0.5, 0.3333, 0.2098], ["C", 0.6667, 0.6667, 0.2098], ["C", 0.8333, 0.0, 0.2098], ["C", 0.6667, 0.1667, 0.2098], ["C", 0.8333, 0.5, 0.2098], ["C", 0.0, 0.8333, 0.2098], ["C", 0.0, 0.3333, 0.2098], ["H", 0.1667, 0.6667, 0.2307], ["H", 0.3333, 0.0, 0.2307], ["H", 0.1667, 0.1667, 0.2307], ["H", 0.3333, 0.5, 0.2307], ["H", 0.5, 0.8333, 0.2307], ["H", 0.5, 0.3333, 0.2307], ["H", 0.6667, 0.6667, 0.2307], ["H", 0.8333, 0.0, 0.2307], ["H", 0.6667, 0.1667, 0.2307], ["H", 0.8333, 0.5, 0.2307], ["H", 0.0, 0.8333, 0.2307], ["H", 0.0, 0.3333, 0.2307], ["Ba", 0.0363, 0.372, 0.9281], ["Ba", 0.3332, 0.0905, 0.7893], ["O", 0.6689, 0.3298, 0.5672], ["O", 0.4941, 0.8012, 0.6379], ["Ba", 0.5063, 0.7145, 0.9296], ["O", 0.4663, 0.4703, 0.5691], ["O", 0.4766, 0.6127, 0.8129], ["O", 0.4573, 0.4882, 0.7376], ["Al", 0.8407, 0.5049, 0.9552], ["Ba", 0.1761, 0.3561, 0.5962], ["Ba", 0.5816, 0.1567, 0.9269], ["O", 0.741, 0.7021, 0.7579], ["Ba", 0.0526, 0.2275, 0.7638], ["Al", 0.7842, 0.7826, 0.6703], ["Al", 0.3337, 0.3234, 0.7208], ["O", 0.9776, 0.0017, 0.9679], ["O", 0.5656, 0.0585, 0.6743], ["O", 0.1328, 0.8514, 0.8095], ["Ba", 0.6284, 0.7864, 0.7238], ["O", 0.9443, 0.0665, 0.9192], ["O", 0.2433, 0.1664, 0.7415], ["O", 0.6864, 0.8519, 0.9677], ["O", 0.4958, 0.8923, 0.8092], ["O", 0.7947, 0.5796, 0.8469], ["Al", 0.535, 0.8814, 0.6693], ["O", 0.7138, 0.8164, 0.8869], ["O", 0.2211, 0.6342, 0.7937], ["O", 0.7089, 0.4581, 0.7335], ["Ba", 0.0447, 0.5993, 0.8375], ["O", 0.483, 0.9936, 0.9689], ["Ba", 0.7194, 0.5688, 0.8955], ["O", 0.7853, 0.1037, 0.873], ["Al", 0.5945, 0.9672, 0.7786], ["Ba", 0.8603, 0.4747, 0.6053], ["O", 0.9483, 0.8799, 0.6884], ["O", 0.2052, 0.351, 0.7041], ["O", 0.5153, 0.019, 0.5693], ["O", 0.4889, 0.5019, 0.9666], ["O", 0.9931, 0.5022, 0.9687], ["Al", 0.8714, 0.4629, 0.7191], ["O", 0.7711, 0.4066, 0.6885], ["Ba", 0.6737, 0.8974, 0.8396], ["Al", 0.6129, 0.5187, 0.755], ["Al", 0.6383, 0.4512, 0.6997], ["O", 0.5991, 0.1961, 0.6129], ["O", 0.1067, 0.5764, 0.6322], ["O", 0.9531, 0.6064, 0.783], ["Ba", 0.0172, 0.8994, 0.6019], ["O", 0.3306, 0.367, 0.9182], ["O", 0.3303, 0.6465, 0.5706], ["Ba", 0.5821, 0.6262, 0.6072], ["Ba", 0.7729, 0.3301, 0.7793], ["O", 0.0147, 0.3871, 0.868], ["O", 0.7104, 0.9004, 0.675], ["Al", 0.1384, 0.7399, 0.7842], ["O", 0.1639, 0.8372, 0.57], ["O", 0.5, 0.3648, 0.8376], ["O", 0.8221, 0.7429, 0.6388], ["Al", 0.6728, 0.3901, 0.8452], ["Ba", 0.4257, 0.0427, 0.7207], ["Al", 0.3243, 0.846, 0.9551], ["Ba", 0.2334, 0.6098, 0.7332], ["O", 0.6844, 0.9886, 0.9259], ["O", 0.2065, 0.977, 0.6417], ["O", 0.7835, 0.0422, 0.7829], ["O", 0.1834, 0.3431, 0.9672], ["O", 0.959, 0.1844, 0.6343], ["Ba", 0.2876, 0.5313, 0.6624], ["Ba", 0.2167, 0.3222, 0.8566], ["O", 0.3509, 0.3916, 0.6322], ["O", 0.3363, 0.8851, 0.9226], ["O", 0.0232, 0.6312, 0.7133], ["O", 0.8329, 0.6613, 0.5723], ["Ba", 0.055, 0.7248, 0.6649], ["Ba", 0.8361, 0.7329, 0.8031], ["O", 0.8373, 0.6577, 0.9672], ["O", 0.4105, 0.7737, 0.6947], ["O", 0.1718, 0.8425, 0.969], ["Al", 0.4097, 0.7122, 0.7954], ["O", 0.0097, 0.0652, 0.5688], ["Ba", 0.7205, 0.0274, 0.6098], ["O", 0.8427, 0.1686, 0.967], ["Al", 0.5235, 0.1793, 0.5823], ["O", 0.0028, 0.464, 0.5692], ["O", 0.5515, 0.0902, 0.7642], ["O", 0.9227, 0.3513, 0.7353], ["Al", 0.7881, 0.9936, 0.8989], ["O", 0.4899, 0.7869, 0.7643], ["Al", 0.3386, 0.3498, 0.9518], ["Ba", 0.3036, 0.7973, 0.6061], ["O", 0.2594, 0.3069, 0.8079], ["O", 0.2196, 0.8447, 0.7561], ["Al", 0.828, 0.0136, 0.9505], ["O", 0.3328, 0.1892, 0.9658], ["O", 0.6688, 0.6182, 0.6882], ["O", 0.6819, 0.3494, 0.9678], ["O", 0.7806, 0.318, 0.8312], ["Al", 0.4489, 0.4328, 0.8094], ["Ba", 0.1348, 0.9865, 0.9318], ["Ba", 0.4487, 0.2031, 0.6486], ["O", 0.3293, 0.6906, 0.9674], ["Al", 0.8237, 0.2791, 0.8639], ["O", 0.36, 0.1655, 0.5702], ["Ba", 0.1072, 0.1232, 0.6651], ["Ba", 0.9928, 0.8267, 0.7345], ["O", 0.8499, 0.4797, 0.9224], ["Ba", 0.8349, 0.2068, 0.6774], ["O", 0.4582, 0.3027, 0.6992], ["O", 0.6855, 0.317, 0.8765], ["O", 0.5677, 0.4278, 0.7853], ["O", 0.6769, 0.8455, 0.5714]]}, "structure_after_r2scan": {"lattice_angstrom": [[9.228, 5.328, 0.0], [-9.228, 5.328, 0.0], [0.0, 0.0, 51.023]], "sites_fractional": [["Si", 0.0012, 0.4988, 0.5394], ["Si", 0.1631, 0.8332, 0.5394], ["Si", 0.001, 0.0092, 0.5385], ["Si", 0.1712, 0.3331, 0.5293], ["Si", 0.3324, 0.6639, 0.5395], ["Si", 0.3398, 0.1653, 0.5382], ["Si", 0.4963, 0.492, 0.5382], ["Si", 0.6644, 0.8282, 0.54], ["Si", 0.4974, 0.9941, 0.5374], ["Si", 0.6686, 0.3355, 0.5358], ["Si", 0.8306, 0.6638, 0.5401], ["Si", 0.8309, 0.1622, 0.5297], ["C", 0.1659, 0.6654, 0.5263], ["C", 0.3325, 0.9968, 0.5251], ["C", 0.1723, 0.1665, 0.5248], ["C", 0.3341, 0.5011, 0.5242], ["C", 0.4998, 0.8299, 0.526], ["C", 0.5008, 0.3308, 0.524], ["C", 0.6643, 0.663, 0.5263], ["C", 0.8304, 0.9958, 0.5247], ["C", 0.6654, 0.1646, 0.5242], ["C", 0.8367, 0.5006, 0.5255], ["C", 0.9969, 0.8362, 0.5267], ["C", 0.0005, 0.3311, 0.5246], ["Si", 0.1664, 0.6674, 0.489], ["Si", 0.3329, 0.9987, 0.4884], ["Si", 0.1686, 0.1657, 0.4872], ["Si", 0.3345, 0.5013, 0.4872], ["Si", 0.4991, 0.832, 0.4887], ["Si", 0.5004, 0.3333, 0.4878], ["Si", 0.6662, 0.6657, 0.489], ["Si", 0.8318, 0.9974, 0.4873], ["Si", 0.6654, 0.1657, 0.4869], ["Si", 0.8345, 0.5019, 0.4885], ["Si", 0.9989, 0.8334, 0.4892], ["Si", 0.0001, 0.3341, 0.4864], ["C", 0.1667, 0.5, 0.4755], ["C", 0.3333, 0.8333, 0.4755], ["C", 0.1667, 1.0, 0.4755], ["C", 0.3333, 0.3333, 0.4755], ["C", 0.5, 0.6667, 0.4755], ["C", 0.5, 0.1667, 0.4755], ["C", 0.6667, 0.5, 0.4755], ["C", 0.8333, 0.8333, 0.4755], ["C", 0.6667, 1.0, 0.4755], ["C", 0.8333, 0.3333, 0.4755], ["C", 0.0, 0.6667, 0.4755], ["C", 0.0, 0.1667, 0.4755], ["Si", 0.1667, 0.5, 0.4384], ["Si", 0.3333, 0.8333, 0.4384], ["Si", 0.1667, 1.0, 0.4384], ["Si", 0.3333, 0.3333, 0.4384], ["Si", 0.5, 0.6667, 0.4384], ["Si", 0.5, 0.1667, 0.4384], ["Si", 0.6667, 0.5, 0.4384], ["Si", 0.8333, 0.8333, 0.4384], ["Si", 0.6667, 1.0, 0.4384], ["Si", 0.8333, 0.3333, 0.4384], ["Si", 0.0, 0.6667, 0.4384], ["Si", 0.0, 0.1667, 0.4384], ["C", 0.1667, 0.6667, 0.426], ["C", 0.3333, 0.0, 0.426], ["C", 0.1667, 0.1667, 0.426], ["C", 0.3333, 0.5, 0.426], ["C", 0.5, 0.8333, 0.426], ["C", 0.5, 0.3333, 0.426], ["C", 0.6667, 0.6667, 0.426], ["C", 0.8333, 0.0, 0.426], ["C", 0.6667, 0.1667, 0.426], ["C", 0.8333, 0.5, 0.426], ["C", 0.0, 0.8333, 0.426], ["C", 0.0, 0.3333, 0.426], ["Si", 0.1667, 0.6667, 0.389], ["Si", 0.3333, 0.0, 0.389], ["Si", 0.1667, 0.1667, 0.389], ["Si", 0.3333, 0.5, 0.389], ["Si", 0.5, 0.8333, 0.389], ["Si", 0.5, 0.3333, 0.389], ["Si", 0.6667, 0.6667, 0.389], ["Si", 0.8333, 0.0, 0.389], ["Si", 0.6667, 0.1667, 0.389], ["Si", 0.8333, 0.5, 0.389], ["Si", 0.0, 0.8333, 0.389], ["Si", 0.0, 0.3333, 0.389], ["C", 1.0, 0.5, 0.3768], ["C", 0.1667, 0.8333, 0.3768], ["C", 0.0, 0.0, 0.3768], ["C", 0.1667, 0.3333, 0.3768], ["C", 0.3333, 0.6667, 0.3768], ["C", 0.3333, 0.1667, 0.3768], ["C", 0.5, 0.5, 0.3768], ["C", 0.6667, 0.8333, 0.3768], ["C", 0.5, 1.0, 0.3768], ["C", 0.6667, 0.3333, 0.3768], ["C", 0.8333, 0.6667, 0.3768], ["C", 0.8333, 0.1667, 0.3768], ["Si", 1.0, 0.5, 0.3397], ["Si", 0.1667, 0.8333, 0.3397], ["Si", 0.0, 0.0, 0.3397], ["Si", 0.1667, 0.3333, 0.3397], ["Si", 0.3333, 0.6667, 0.3397], ["Si", 0.3333, 0.1667, 0.3397], ["Si", 0.5, 0.5, 0.3397], ["Si", 0.6667, 0.8333, 0.3397], ["Si", 0.5, 1.0, 0.3397], ["Si", 0.6667, 0.3333, 0.3397], ["Si", 0.8333, 0.6667, 0.3397], ["Si", 0.8333, 0.1667, 0.3397], ["C", 0.1667, 0.6667, 0.3273], ["C", 0.3333, 0.0, 0.3273], ["C", 0.1667, 0.1667, 0.3273], ["C", 0.3333, 0.5, 0.3273], ["C", 0.5, 0.8333, 0.3273], ["C", 0.5, 0.3333, 0.3273], ["C", 0.6667, 0.6667, 0.3273], ["C", 0.8333, 0.0, 0.3273], ["C", 0.6667, 0.1667, 0.3273], ["C", 0.8333, 0.5, 0.3273], ["C", 0.0, 0.8333, 0.3273], ["C", 0.0, 0.3333, 0.3273], ["H", 0.1667, 0.6667, 0.3064], ["H", 0.3333, 0.0, 0.3064], ["H", 0.1667, 0.1667, 0.3064], ["H", 0.3333, 0.5, 0.3064], ["H", 0.5, 0.8333, 0.3064], ["H", 0.5, 0.3333, 0.3064], ["H", 0.6667, 0.6667, 0.3064], ["H", 0.8333, 0.0, 0.3064], ["H", 0.6667, 0.1667, 0.3064], ["H", 0.8333, 0.5, 0.3064], ["H", 0.0, 0.8333, 0.3064], ["H", 0.0, 0.3333, 0.3064], ["Si", 0.001, 0.5022, 0.0008], ["Si", 0.1654, 0.8351, 0.0011], ["Si", 0.9971, 0.0016, 1.0], ["Si", 0.1686, 0.3353, 0.9995], ["Si", 0.3333, 0.6695, 1.0], ["Si", 0.3335, 0.1694, 0.9992], ["Si", 0.5008, 0.5031, 0.999], ["Si", 0.6704, 0.8376, 0.9996], ["Si", 0.4998, 0.0011, 0.0005], ["Si", 0.6676, 0.3355, 0.0], ["Si", 0.834, 0.6685, 0.9994], ["Si", 0.8354, 0.1687, 0.999], ["C", 0.1673, 0.6686, 0.0127], ["C", 0.3335, 0.0034, 0.0123], ["C", 0.1666, 0.1677, 0.0118], ["C", 0.3343, 0.5029, 0.0118], ["C", 0.5016, 0.8345, 0.0121], ["C", 0.5003, 0.3356, 0.0116], ["C", 0.6671, 0.6685, 0.0113], ["C", 0.8334, 0.0032, 0.0128], ["C", 0.6679, 0.1682, 0.0115], ["C", 0.8337, 0.5019, 0.0128], ["C", 0.999, 0.8353, 0.012], ["C", 0.0017, 0.3346, 0.0116], ["Si", 0.1667, 0.6668, 0.0495], ["Si", 0.3333, 0.0011, 0.0493], ["Si", 0.1666, 0.1666, 0.049], ["Si", 0.3335, 0.5007, 0.049], ["Si", 0.5005, 0.8333, 0.0492], ["Si", 0.4999, 0.3337, 0.0489], ["Si", 0.6664, 0.6666, 0.0488], ["Si", 0.8331, 0.0007, 0.0493], ["Si", 0.6671, 0.1668, 0.049], ["Si", 0.8332, 0.5004, 0.0494], ["Si", 0.9995, 0.8335, 0.0492], ["Si", 0.0002, 0.333, 0.049], ["C", 0.1667, 0.5, 0.0616], ["C", 0.3333, 0.8333, 0.0616], ["C", 0.1667, 1.0, 0.0616], ["C", 0.3333, 0.3333, 0.0616], ["C", 0.5, 0.6667, 0.0616], ["C", 0.5, 0.1667, 0.0616], ["C", 0.6667, 0.5, 0.0616], ["C", 0.8333, 0.8333, 0.0616], ["C", 0.6667, 1.0, 0.0616], ["C", 0.8333, 0.3333, 0.0616], ["C", 0.0, 0.6667, 0.0616], ["C", 0.0, 0.1667, 0.0616], ["Si", 0.1667, 0.5, 0.0987], ["Si", 0.3333, 0.8333, 0.0987], ["Si", 0.1667, 1.0, 0.0987], ["Si", 0.3333, 0.3333, 0.0987], ["Si", 0.5, 0.6667, 0.0987], ["Si", 0.5, 0.1667, 0.0987], ["Si", 0.6667, 0.5, 0.0987], ["Si", 0.8333, 0.8333, 0.0987], ["Si", 0.6667, 1.0, 0.0987], ["Si", 0.8333, 0.3333, 0.0987], ["Si", 0.0, 0.6667, 0.0987], ["Si", 0.0, 0.1667, 0.0987], ["C", 0.1667, 0.6667, 0.1111], ["C", 0.3333, 0.0, 0.1111], ["C", 0.1667, 0.1667, 0.1111], ["C", 0.3333, 0.5, 0.1111], ["C", 0.5, 0.8333, 0.1111], ["C", 0.5, 0.3333, 0.1111], ["C", 0.6667, 0.6667, 0.1111], ["C", 0.8333, 0.0, 0.1111], ["C", 0.6667, 0.1667, 0.1111], ["C", 0.8333, 0.5, 0.1111], ["C", 0.0, 0.8333, 0.1111], ["C", 0.0, 0.3333, 0.1111], ["Si", 0.1667, 0.6667, 0.1481], ["Si", 0.3333, 0.0, 0.1481], ["Si", 0.1667, 0.1667, 0.1481], ["Si", 0.3333, 0.5, 0.1481], ["Si", 0.5, 0.8333, 0.1481], ["Si", 0.5, 0.3333, 0.1481], ["Si", 0.6667, 0.6667, 0.1481], ["Si", 0.8333, 0.0, 0.1481], ["Si", 0.6667, 0.1667, 0.1481], ["Si", 0.8333, 0.5, 0.1481], ["Si", 0.0, 0.8333, 0.1481], ["Si", 0.0, 0.3333, 0.1481], ["C", 1.0, 0.5, 0.1603], ["C", 0.1667, 0.8333, 0.1603], ["C", 0.0, 0.0, 0.1603], ["C", 0.1667, 0.3333, 0.1603], ["C", 0.3333, 0.6667, 0.1603], ["C", 0.3333, 0.1667, 0.1603], ["C", 0.5, 0.5, 0.1603], ["C", 0.6667, 0.8333, 0.1603], ["C", 0.5, 1.0, 0.1603], ["C", 0.6667, 0.3333, 0.1603], ["C", 0.8333, 0.6667, 0.1603], ["C", 0.8333, 0.1667, 0.1603], ["Si", 1.0, 0.5, 0.1974], ["Si", 0.1667, 0.8333, 0.1974], ["Si", 0.0, 0.0, 0.1974], ["Si", 0.1667, 0.3333, 0.1974], ["Si", 0.3333, 0.6667, 0.1974], ["Si", 0.3333, 0.1667, 0.1974], ["Si", 0.5, 0.5, 0.1974], ["Si", 0.6667, 0.8333, 0.1974], ["Si", 0.5, 1.0, 0.1974], ["Si", 0.6667, 0.3333, 0.1974], ["Si", 0.8333, 0.6667, 0.1974], ["Si", 0.8333, 0.1667, 0.1974], ["C", 0.1667, 0.6667, 0.2098], ["C", 0.3333, 0.0, 0.2098], ["C", 0.1667, 0.1667, 0.2098], ["C", 0.3333, 0.5, 0.2098], ["C", 0.5, 0.8333, 0.2098], ["C", 0.5, 0.3333, 0.2098], ["C", 0.6667, 0.6667, 0.2098], ["C", 0.8333, 0.0, 0.2098], ["C", 0.6667, 0.1667, 0.2098], ["C", 0.8333, 0.5, 0.2098], ["C", 0.0, 0.8333, 0.2098], ["C", 0.0, 0.3333, 0.2098], ["H", 0.1667, 0.6667, 0.2307], ["H", 0.3333, 0.0, 0.2307], ["H", 0.1667, 0.1667, 0.2307], ["H", 0.3333, 0.5, 0.2307], ["H", 0.5, 0.8333, 0.2307], ["H", 0.5, 0.3333, 0.2307], ["H", 0.6667, 0.6667, 0.2307], ["H", 0.8333, 0.0, 0.2307], ["H", 0.6667, 0.1667, 0.2307], ["H", 0.8333, 0.5, 0.2307], ["H", 0.0, 0.8333, 0.2307], ["H", 0.0, 0.3333, 0.2307], ["Ba", 0.0338, 0.3709, 0.9296], ["Ba", 0.3014, 0.0648, 0.7899], ["O", 0.6604, 0.3166, 0.5674], ["O", 0.444, 0.758, 0.6393], ["Ba", 0.5123, 0.7119, 0.9304], ["O", 0.4653, 0.4629, 0.5685], ["O", 0.4806, 0.5861, 0.8139], ["O", 0.4278, 0.4451, 0.7398], ["Al", 0.8386, 0.5041, 0.9557], ["Ba", 0.1253, 0.3107, 0.5986], ["Ba", 0.5955, 0.1558, 0.9278], ["O", 0.7155, 0.6634, 0.7603], ["Ba", 0.9971, 0.1738, 0.753], ["Al", 0.737, 0.7349, 0.6709], ["Al", 0.3037, 0.2807, 0.7231], ["O", 0.9806, 0.9995, 0.9681], ["O", 0.5253, 0.0201, 0.6734], ["O", 0.109, 0.8062, 0.8095], ["Ba", 0.613, 0.7574, 0.7251], ["O", 0.9526, 0.0503, 0.9191], ["O", 0.2171, 0.122, 0.7431], ["O", 0.6875, 0.8512, 0.9675], ["O", 0.4856, 0.857, 0.8114], ["O", 0.8529, 0.5673, 0.8517], ["Al", 0.4989, 0.8438, 0.6702], ["O", 0.717, 0.7988, 0.8864], ["O", 0.2141, 0.6032, 0.7962], ["O", 0.6785, 0.4259, 0.7326], ["Ba", 0.1012, 0.6075, 0.8446], ["O", 0.483, 0.9889, 0.9686], ["Ba", 0.7175, 0.5562, 0.8936], ["O", 0.8316, 0.0868, 0.8696], ["Al", 0.5671, 0.9351, 0.7798], ["Ba", 0.8288, 0.4618, 0.605], ["O", 0.8911, 0.8186, 0.6922], ["O", 0.1633, 0.3015, 0.7092], ["O", 0.5091, 0.0124, 0.5694], ["O", 0.4868, 0.4963, 0.9665], ["O", 0.9916, 0.5013, 0.9688], ["Al", 0.8305, 0.416, 0.7172], ["O", 0.7333, 0.382, 0.6863], ["Ba", 0.692, 0.8866, 0.8364], ["Al", 0.5868, 0.4807, 0.7567], ["Al", 0.5973, 0.4156, 0.6997], ["O", 0.577, 0.1854, 0.6141], ["O", 0.0639, 0.5203, 0.6347], ["O", 0.944, 0.568, 0.7779], ["Ba", 0.9782, 0.8773, 0.6015], ["O", 0.3262, 0.3447, 0.9181], ["O", 0.3361, 0.6484, 0.5707], ["Ba", 0.5406, 0.6018, 0.6076], ["Ba", 0.7562, 0.2919, 0.7804], ["O", 0.0426, 0.3782, 0.8733], ["O", 0.6778, 0.8664, 0.6741], ["Al", 0.126, 0.6995, 0.7846], ["O", 0.1564, 0.8366, 0.5707], ["O", 0.5668, 0.3906, 0.8412], ["O", 0.7847, 0.7, 0.6398], ["Al", 0.7218, 0.3798, 0.8482], ["Ba", 0.3996, 0.0052, 0.7222], ["Al", 0.3262, 0.8393, 0.9549], ["Ba", 0.2168, 0.578, 0.7344], ["O", 0.6971, 0.986, 0.9238], ["O", 0.1535, 0.9383, 0.644], ["O", 0.7578, 0.0169, 0.7816], ["O", 0.1843, 0.3389, 0.9671], ["O", 0.9199, 0.1296, 0.6316], ["Ba", 0.257, 0.4906, 0.6651], ["Ba", 0.211, 0.2759, 0.8677], ["O", 0.315, 0.3601, 0.6325], ["O", 0.3393, 0.8705, 0.922], ["O", 0.9942, 0.5761, 0.7129], ["O", 0.8255, 0.6516, 0.5717], ["Ba", 0.008, 0.6771, 0.6657], ["Ba", 0.8208, 0.6668, 0.8059], ["O", 0.8364, 0.6571, 0.9674], ["O", 0.3873, 0.7402, 0.6972], ["O", 0.175, 0.8378, 0.969], ["Al", 0.4031, 0.6774, 0.7972], ["O", 0.0077, 0.0598, 0.5686], ["Ba", 0.6696, 0.9887, 0.6098], ["O", 0.842, 0.1632, 0.9664], ["Al", 0.5113, 0.1688, 0.5825], ["O", 1.0, 0.4679, 0.5703], ["O", 0.5199, 0.0583, 0.7673], ["O", 0.8552, 0.2782, 0.7299], ["Al", 0.8016, 0.978, 0.8977], ["O", 0.4714, 0.7557, 0.7655], ["Al", 0.3377, 0.3414, 0.9522], ["Ba", 0.2475, 0.7403, 0.6063], ["O", 0.2834, 0.2693, 0.8201], ["O", 0.2051, 0.8021, 0.7562], ["Al", 0.8336, 0.0087, 0.9502], ["O", 0.3326, 0.1836, 0.9663], ["O", 0.6072, 0.5732, 0.6875], ["O", 0.6818, 0.3467, 0.9679], ["O", 0.8209, 0.3064, 0.832], ["Al", 0.4621, 0.4083, 0.8153], ["Ba", 0.1403, 0.9819, 0.933], ["Ba", 0.4018, 0.1675, 0.6485], ["O", 0.3312, 0.6855, 0.9675], ["Al", 0.859, 0.2617, 0.8645], ["O", 0.3535, 0.1611, 0.57], ["Ba", 0.0422, 0.0623, 0.6678], ["Ba", 0.9649, 0.7657, 0.7374], ["O", 0.8462, 0.4773, 0.9229], ["Ba", 0.7894, 0.1833, 0.6719], ["O", 0.4207, 0.2616, 0.6999], ["O", 0.716, 0.2863, 0.8778], ["O", 0.5553, 0.3898, 0.787], ["O", 0.6782, 0.8398, 0.5714]]}, "definitions": "The barrier for holes is the channel's valence edge less the insulator's, and that for electrons is the insulator's conduction edge less the channel's. By our own rule, the glass's valence edge passes over one filled level for every 20 anions, which in oxides usually puts it 0.2 to 0.7 eV under the highest, and with nitrogen can put it further. Its conduction edge passes over up to as many empty levels that are spread over fewer than ten atoms.", "run_times": ["r²SCAN and HSE06 on the channel's crystal (8 atoms): 8 s on 16 vCPUs (Intel Xeon).", "melt, quench and vibrations of the glass with PET-MAD, 6 runs (99 atoms): 1,309 to 2,111 s each on 4 vCPUs (AMD EPYC).", "r²SCAN relaxation of the glass in the DFT code, 6 runs (99 atoms): 98 to 584 s each on 16 vCPUs (AMD EPYC).", "levels of the glass in the DFT code, once with HSE06 and twice with dielectric-dependent PBE0, 6 runs (99 atoms): 202 to 371 s each on 16 vCPUs (AMD EPYC).", "melt and quench of the insulator on the channel with PET-MAD, 10 runs (279 atoms): 486 to 1,387 s each on 16 vCPUs (AMD EPYC, Intel Xeon).", "r²SCAN relaxation of the stack in the DFT code, 10 runs (375 atoms): 350 to 1,085 s each on 16 vCPUs (Intel Xeon)."]}